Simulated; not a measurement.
{"series": "recombinative desorption, as the crystal changes (reaction: Cl* + H* → HCl(g); face: (001)-2×1; cover of the other sites: none; site: neighbouring atoms of two dimers in one row; strain: strained by −3.0% in its plane)", "what_changes": "the crystal", "about": "These values are gathered from the members' own records, and the series may have further members that aren't given here. A pair of members is compared in the methods that have both. The methods disagree on it if two put it in opposite orders, each by more than any stated margin, and it's otherwise too close to tell if one is within that margin. Signs are counted likewise. A percentage is null where the mean size is within the margin. Agreement between methods doesn't show that they're right.", "quantities": [{"quantity": "the largest rise on the whole way from the reactants to the products, any desorption included, in eV", "methods_and_checks": ["Plane-wave PAW DFT on slabs in the DFT code, with no zero-point terms. A learned potential proposed the structures, r²SCAN+rVV10 converged them, and any other method is a single point on those. This sort of step missed our check against measurements. Against 6 measured barriers to the desorption of H₂ from Si, Ge and diamond, and of HCl and HBr from Ge, with zero-point terms added and the lowest of our mechanisms for each, r²SCAN+rVV10 was off by 0.33 eV on average (15% of their mean size), and too high in 4. On the same structures the error was 0.34 eV (15%) in HSE06-D3(BJ), 0.43 eV (19%) in rev-vdW-DF2, 0.49 eV (21%) in RPBE. Of 8 differences over 0.3 eV between those cases, r²SCAN+rVV10 had the right sign in 8, and was off by 0.63 eV (39%) on average. Most of the references rest on desorption peaks with an assumed prefactor, and are uncertain by about 15%. The largest misses, on diamond, are each for one mechanism. RPBE has no dispersion term, so can put a state that dispersion binds, as it does a large adsorbed molecule, far too high. The methods' agreement is therefore also counted without it."], "members": [{"member": "Ge, at neighbouring atoms of two dimers in one row (Ge–Cl and Ge–H)", "note": "Its own record lists a doubt.", "r²SCAN+rVV10": 1.72, "HSE06-D3(BJ)": 1.67, "rev-vdW-DF2": 1.39, "RPBE": 1.09}, {"member": "Si, at neighbouring atoms of two dimers in one row (Si–Cl and Si–H)", "note": "No saddle was found. Its own record lists a doubt.", "r²SCAN+rVV10": 2.64, "HSE06-D3(BJ)": 2.54, "rev-vdW-DF2": 2.19, "RPBE": 1.83}], "agreement": {"margin": 0.03, "all methods but RPBE": {"on_each_member's_sign": {"agree": 2, "disagree": 0}, "on_each_pair's_order": {"agree": 1, "disagree": 0}}, "all methods": {"on_each_member's_sign": {"agree": 2, "disagree": 0}, "on_each_pair's_order": {"agree": 1, "disagree": 0}}, "HSE06-D3(BJ) against r²SCAN+rVV10": {"on_each_member's_sign": {"agree": 2, "disagree": 0}, "on_each_pair's_order": {"agree": 1, "disagree": 0}, "mean_difference": -0.075, "mean_absolute_difference_as_percent_of_the_mean_size": 3.4, "mean_absolute_difference_in_changes_between_members_as_percent_of_their_mean_size": 5.4}, "rev-vdW-DF2 against r²SCAN+rVV10": {"on_each_member's_sign": {"agree": 2, "disagree": 0}, "on_each_pair's_order": {"agree": 1, "disagree": 0}, "mean_difference": -0.39, "mean_absolute_difference_as_percent_of_the_mean_size": 17.9, "mean_absolute_difference_in_changes_between_members_as_percent_of_their_mean_size": 13.0}, "RPBE against r²SCAN+rVV10": {"on_each_member's_sign": {"agree": 2, "disagree": 0}, "on_each_pair's_order": {"agree": 1, "disagree": 0}, "mean_difference": -0.72, "mean_absolute_difference_as_percent_of_the_mean_size": 33.0, "mean_absolute_difference_in_changes_between_members_as_percent_of_their_mean_size": 19.6}}}, {"quantity": "the reaction energy, in eV", "methods_and_checks": ["Plane-wave PAW DFT on slabs in the DFT code, with no zero-point terms. A learned potential proposed the structures, r²SCAN+rVV10 converged them, and any other method is a single point on those. This sort of step missed our check against measurements. Against 6 measured barriers to the desorption of H₂ from Si, Ge and diamond, and of HCl and HBr from Ge, with zero-point terms added and the lowest of our mechanisms for each, r²SCAN+rVV10 was off by 0.33 eV on average (15% of their mean size), and too high in 4. On the same structures the error was 0.34 eV (15%) in HSE06-D3(BJ), 0.43 eV (19%) in rev-vdW-DF2, 0.49 eV (21%) in RPBE. Of 8 differences over 0.3 eV between those cases, r²SCAN+rVV10 had the right sign in 8, and was off by 0.63 eV (39%) on average. Most of the references rest on desorption peaks with an assumed prefactor, and are uncertain by about 15%. The largest misses, on diamond, are each for one mechanism. RPBE has no dispersion term, so can put a state that dispersion binds, as it does a large adsorbed molecule, far too high. The methods' agreement is therefore also counted without it."], "members": [{"member": "Ge, at neighbouring atoms of two dimers in one row (Ge–Cl and Ge–H)", "note": "Its own record lists a doubt.", "r²SCAN+rVV10": 1.72, "HSE06-D3(BJ)": 1.67, "rev-vdW-DF2": 1.39, "RPBE": 1.05}, {"member": "Si, at neighbouring atoms of two dimers in one row (Si–Cl and Si–H)", "note": "Its own record lists a doubt.", "r²SCAN+rVV10": 2.64, "HSE06-D3(BJ)": 2.54, "rev-vdW-DF2": 2.19, "RPBE": 1.83}], "agreement": {"margin": 0.03, "all methods but RPBE": {"on_each_member's_sign": {"agree": 2, "disagree": 0}, "on_each_pair's_order": {"agree": 1, "disagree": 0}}, "all methods": {"on_each_member's_sign": {"agree": 2, "disagree": 0}, "on_each_pair's_order": {"agree": 1, "disagree": 0}}, "HSE06-D3(BJ) against r²SCAN+rVV10": {"on_each_member's_sign": {"agree": 2, "disagree": 0}, "on_each_pair's_order": {"agree": 1, "disagree": 0}, "mean_difference": -0.075, "mean_absolute_difference_as_percent_of_the_mean_size": 3.4, "mean_absolute_difference_in_changes_between_members_as_percent_of_their_mean_size": 5.4}, "rev-vdW-DF2 against r²SCAN+rVV10": {"on_each_member's_sign": {"agree": 2, "disagree": 0}, "on_each_pair's_order": {"agree": 1, "disagree": 0}, "mean_difference": -0.39, "mean_absolute_difference_as_percent_of_the_mean_size": 17.9, "mean_absolute_difference_in_changes_between_members_as_percent_of_their_mean_size": 13.0}, "RPBE against r²SCAN+rVV10": {"on_each_member's_sign": {"agree": 2, "disagree": 0}, "on_each_pair's_order": {"agree": 1, "disagree": 0}, "mean_difference": -0.74, "mean_absolute_difference_as_percent_of_the_mean_size": 33.9, "mean_absolute_difference_in_changes_between_members_as_percent_of_their_mean_size": 15.2}}}]}